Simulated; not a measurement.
{"formula": "MgHg4Se5", "space_group": "P3m1", "property": "plasma frequency and Fermi velocity", "method": {"name": "r²SCAN+rVV10", "program": "The DFT code and BoltzTraP2 26.3.1", "known_error": "In our tests on 28 metals, its plasma frequencies missed the measured ones by 13% in the median and were mostly too high, most of all in the magnets Fe and FeSn, at 1.7 and 2.6 times the measured."}, "caution": "Some of these results are doubtful; see the notes after them.", "values": {"plasma_frequency_eV": null, "rms_fermi_velocity_1e5_m_per_s": null, "resistivity_times_mean_free_path_1e-16_ohm_m2": null}, "structure": {"cell": {"a": 4.318, "c": 35.222}, "sites": [["Mg", "1a", 0, 0, 0], ["Mg", "1a", 0, 0, 0.1955], ["Hg", "1a", 0, 0, 0.3935], ["Hg", "1a", 0, 0, 0.5964], ["Hg", "1a", 0, 0, 0.7994], ["Hg", "1b", "1/3", "2/3", 0.0958], ["Hg", "1b", "1/3", "2/3", 0.2916], ["Hg", "1b", "1/3", "2/3", 0.4949], ["Hg", "1b", "1/3", "2/3", 0.6979], ["Hg", "1b", "1/3", "2/3", 0.9006], ["Se", "1a", 0, 0, 0.1222], ["Se", "1a", 0, 0, 0.3178], ["Se", "1a", 0, 0, 0.5208], ["Se", "1a", 0, 0, 0.7237], ["Se", "1a", 0, 0, 0.9266], ["Se", "1b", "1/3", "2/3", 0.0201], ["Se", "1b", "1/3", "2/3", 0.2157], ["Se", "1b", "1/3", "2/3", 0.4193], ["Se", "1b", "1/3", "2/3", 0.6223], ["Se", "1b", "1/3", "2/3", 0.8251]], "relaxed_in": "r²SCAN+rVV10", "starting_structure": "a calculated one from the Alexandria database"}, "ground_state": {"method": "r²SCAN+rVV10", "program": "dft", "energy_above_hull_meV_per_atom": 33, "magnetic_order": "none"}, "notes_on_the_results": {"notes": ["BoltzTraP2 interpolated the bands from 7056 irreducible k-points. The sums over the Fermi surface are at 300 K, without spin–orbit coupling. The plasma frequency is Drude's, unscreened. All electrons are taken to have one mean free path λ, which isn't calculated. Correlations that make electrons heavier are left out. The figures below failed a check, so they are only a guide, and aren't given as values.", "The plasma frequency is 0.25 eV in the ab plane and 0.12 along c, with a root mean square of 0.21. The root-mean-square velocity is 3.79 × 10⁵ m/s. On their own k-mesh, these sums have 0.003 states per eV and atom at the Fermi level.", "The resistivity times λ is 4300 × 10⁻¹⁶ Ω m² in the ab plane and 23000 along c, with a harmonic mean of 5900. A product of over 999 isn't given as a value, since it is only rough, and the k-mesh's noise can make it far too low.", "With under 0.02 states per eV and atom at the Fermi level the sums are unsure, since the k-meshes may miss or misjudge such small pockets of carriers. The valence and conduction bands overlap by next to nothing, if at all, so the number of carriers depends strongly on the temperature.", "A plasma frequency under 0.2 eV may be mostly the k-mesh's noise.", "The remaining notes are on the crystal's structure and ground state.", "The ground state's bands, in r²SCAN+rVV10, touch or overlap only slightly, and that functional can close a real gap."]}, "run_times": {"this_property": ["r²SCAN+rVV10 single point with band energies, 19 runs (20 atoms, 144 k-points): from 28 s (bands at 19 k-points) to 11 min (bands at 1,176 k-points) on 16 vCPUs (AMD EPYC), summing to 96 min.", "BoltzTraP2, band interpolation and Boltzmann transport, 6 runs (20 atoms): from 3 s (10 bands, 19 irreducible k-points) to 28 s (11 bands, 2,114 irreducible k-points) on 4 vCPUs (AMD EPYC), summing to 48 s.", "BoltzTraP2, band interpolation and Boltzmann transport (20 atoms, 11 bands, 7,056 irreducible k-points): 3.9 min on 32 vCPUs (AMD EPYC).", "Together these used 28 vCPU-hours."]}}